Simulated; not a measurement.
{"formula": "GaAlAs2", "space_group": "I-42d", "property": "point defect", "of": {"defect": "Si on Al's site"}, "method": {"name": "HSE06 supercell at one k-point, with the atoms held where r²SCAN left them after a search in PBEsol, and corrected for its size", "program": "VASP 6.6.1, with our DFT code for the band gap and the permittivities, and pydefect 0.10.1 for the correction"}, "notes": ["Charges from +1 to −1 were calculated, in a supercell of 48 atoms whose images lie 10.6 Å apart. There, at one mean-value k-point, away from Γ, VASP relaxed twelve defect structures with PBEsol, and then, with r²SCAN, the best at each charge that the defect held. A relaxation stops, often at its first step in the second functional, once it is predicted to gain under 4 meV more in the first or 8 meV in the second, and that gain is counted. One that runs out of steps may have up to 50 meV left. The size correction (after Kumagai and Oba) uses a static permittivity of 11.7.", "Only the nearest neighbours are listed, so longer bonds may be left out.", "The remaining notes are on the crystal's structure and ground state.", "The gap in r²SCAN is typically 20 to 30% too narrow, by our tests."], "caution": "Some of these results are doubtful; see the notes after them.", "values": {"host_band_gap_eV": 2.08, "stable_charges": [1, 0], "transition_levels": [{"charges": "+1/0", "above_valence_band_eV": null, "below_conduction_band_eV": null}]}, "structure": {"cell": {"a": 5.672, "c": 11.349}, "sites": [["Ga", "4a", 0, 0, 0], ["Al", "4b", 0, 0, 0.5], ["As", "8d", 0.2501, 0.25, 0.125]], "relaxed_in": "r²SCAN", "starting_structure": "a calculated one from the Alexandria database"}, "ground_state": {"method": "r²SCAN", "program": "our DFT code", "energy_above_hull_meV_per_atom": 4, "magnetic_order": "none"}, "notes_on_the_results": {"notes": ["VASP then ran HSE06 on three of the defect's structures and on the perfect cell, with the atoms held. Those are the states that were stable in r²SCAN or might become so, and the hybrid hasn't tested any other charge. The valence-band top is the perfect cell's highest level, moved by r²SCAN's step from its k-point to the true top, and the gap of 2.1 eV is HSE06's by our DFT code.", "A carrier is widely spread in the hybrid. In so small a cell its exchange with itself and the size correction then make its level too deep, so that isn't settled.", "As the Fermi level rises through the gap, the defect's charge goes from +1 to 0. (+1/0) isn't settled, and came out 1.91 eV above the valence-band top and 0.16 eV below the conduction-band bottom. No negative state was found to be stable in the gap (though the crossing (0/−1) lies only 0.12 eV inside the conduction band).", "Counting from the valence-band top, the study from r²SCAN's energies, in the same gap, has (+1/0) at 1.90 eV; (0/−1) at 2.03 eV.", "At a charge of +1, it has 4 As at 2.40 Å, where Al had 4 As at 2.46 Å. At a charge of 0, with one unpaired electron and 38% of the atoms' spin on one Si and two Ga, it has 4 As at 2.40 Å, where Al had 4 As at 2.46 Å.", "At a charge of 0 a carrier has a wide orbital, which in so small a cell gains up to 0.12 eV too much by exchange with itself, so it may be bound that much less.", "Another form of this crystal is 1 meV per atom lower, so this one may be unstable to a distortion that this supercell can't hold."], "on_the_method": {"known_error": "Twenty donors' levels were 0.13 eV from measured ones on average, but the eight deeper than 0.1 eV were 0.3 off and the worst 1.2."}}, "run_times": {"this_property": ["Our DFT code, r²SCAN single point (8 atoms, 75 k-points): 6 s on 4 vCPUs (AMD EPYC).", "Our DFT code, HSE06 single point with band energies (8 atoms, 75 k-points, bands at 3 k-points): 44 s on 16 vCPUs (AMD EPYC).", "Our DFT code, r²SCAN single point with band energies (8 atoms, 5×5×5 k-mesh, bands at 4 k-points): 7 s on 4 vCPUs (AMD EPYC).", "Our DFT code, r²SCAN DFPT Γ-point phonons, permittivity and Born charges with their ground state (8 atoms, 75 k-points, 7×7×7 k-mesh for the density and further k-points of its own for the field's response): 45 s on 16 vCPUs (AMD EPYC).", "pydefect, finite-size charge corrections, 13 runs: 2 to 3 s each on 4 vCPUs (AMD EPYC), summing to 29 s.", "Its runs, timed or not, include those on the perfect crystal, and the semilocal search for the defect's structures."]}}